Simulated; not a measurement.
{"subject": "Segregation of As in place of Si to the coincidence interface of C54 TiSi2(001) with N-terminated wurtzite AlN(000-1)", "series": ["Guests in place of Si at the coincidence interface of C54 TiSi2(001) with N-terminated wurtzite AlN(000-1), in which the guest changes", "As in place of Si at the interfaces of TiSi2 (C54), in which the other material or the faces that meet changes"], "method": "Plane-wave PAW r²SCAN, at a cutoff of 510 eV, with no spin–orbit coupling, zero-point energy or entropy. The periodic cell has 153 sites and one guest for every 0.79 nm² of the interface, 9.5 Å from its images. Its size is fixed, and its second interface, whose atoms are held, is 15.0 Å away across the TiSi2. The learned potential PET-MAD proposed forms at the interface from 76 starts. r²SCAN relaxed 8 of those forms, mostly the likeliest to be lowest. The perfect crystal, in a cell of 96 sites, was searched likewise. Throughout, the perfect crystal included, the guest replaces one Si atom. It may prefer another sort of site, which isn't compared here. A guest beside a vacancy wasn't tried, and a large one may lie lower there. Nor was it tried on the sites of the AlN or inside that, where it may lie lower. Relaxations ran to 0.015 eV/Å, looser than the program's default, on 6 k-points with a Gaussian smearing of 0.25 eV. Each energy is a single point on 28 k-points, at a smearing of 0.15 eV, with a search for lower electronic states, extrapolated to no smearing. In those the program solves a few k-points and interpolates to the rest, which isn't its default, and the search's trials take a coarser mesh. The other cells' meshes are about as dense. The other methods are such single points on r²SCAN's lowest structures, scaled to their own volume of TiSi2: PBEsol (480 eV, lengths × 0.996) and RPBE (480 eV, lengths × 1.0114). Neighbours are an element's atoms up to 1.25 times as far as its nearest. A segregation energy is a form's energy less that of the guest's lowest form in the perfect crystal, so a negative one means that the interface binds it. Whether the guest would dissolve or precipitate isn't tested.", "known_errors": "In our tests on 6 cases at interfaces, twice the area moved the lowest segregation energy by 0.04 eV on average (8% of the mean size, and at most 0.11 eV), and the change in the work of separation by 0.07 eV on average (8% of the mean size, and at most 0.18 eV). Harder searches on other potentials found a form over 0.05 eV lower, in the bulk or at the interface, in none of 20 random cases, and on the faces in 4 of 20. None of those tests had a compound wire or SiO2. ", "lab_check": "Too few measurements could be compared to pass or fail our segregation energies at interfaces. Against the only one, a loosely measured enthalpy at Al's interface with Al₂O₃, r²SCAN bound the guest too weakly, by 57% of the measured size.", "clean_interface": {"method": "r²SCAN", "surface_cells_of_wire_and_partner": [4, 9], "angle_between_their_shortest_lattice_vectors_deg": 0.1, "wire_strain_percent": 0, "partner_principal_strains_percent": [2.5, 1.9], "wire_thickness_A": 15.0, "partner_thickness_A": 10.2, "wire_atoms_in_a_full_layer": 12, "wire_atoms_added_at_the_interface": -3, "wires_outer_layers": [{"atoms": 9, "spacing_from_the_partners_first_layer_A": 1.87}], "pairs_across_the_interface": {"Si-Al": {"shortest_A": 2.66, "within_2.78_A": {"pairs_per_nm2": 6.4, "mean_A": 2.73}}, "Si-N": {"shortest_A": 1.81, "within_2.18_A": {"pairs_per_nm2": 7.6, "mean_A": 1.86}}, "Ti-Al": {"shortest_A": 2.98, "within_3.37_A": {"pairs_per_nm2": 11.4, "mean_A": 3.1}}, "Ti-N": {"shortest_A": 2.06, "within_2.77_A": {"pairs_per_nm2": 3.8, "mean_A": 2.1}}}, "work_of_separation_J_m2": 3.67, "parted_face": "The faces keep the interface's own arrangement or number of atoms, so they aren't both perfect.", "work_of_adhesion_against_a_perfect_face_J_m2": 3.33, "work_of_parting_one_layer_within_the_wire_J_m2": 2.98, "found_by": "learned potentials' searches over translations and the number of the wire's formula units, with the lowest forms relaxed in r²SCAN. The orientation and termination were chosen, and the interface was kept sharp.", "antisites": "Unlike atoms of the wire have changed places beside the clean interface, so some may lie on the other element's sites. Sites here are named by their atoms in the clean cell. So a guest or vacancy in such an atom's place is really on the other sublattice, and its binding includes that antisite's removal, while the other element in its place restores the crystal's order."}, "in_the_perfect_crystal": [{"form": "in place of Si", "r²SCAN": {"site_without_the_guest": {"neighbours": "5 Si at a mean 2.66 Å and 5 Ti at a mean 2.67 Å", "Voronoi_volume_A3": 13.9}, "guest_to_neighbours_A": {"Ti": [2.54, 2.54, 2.72, 2.72, 2.78], "Si": [2.6, 2.6, 2.72, 2.88, 2.88, 3.21, 3.21, 3.22, 3.22]}, "guest_Voronoi_volume_A3": 14.4, "largest_move_of_the_host_A": 0.09, "guest_Bader_charge_e": -0.95}}], "at_the_interface": [{"form": "in place of Si, 3.2 Å from the plane", "such_places_per_nm2": 1.27, "r²SCAN": {"site_without_the_guest": {"neighbours": "5 Ti at a mean 2.65 Å and 6 Si at a mean 2.79 Å", "Voronoi_volume_A3": 14.2}, "guest_to_neighbours_A": {"Ti": [2.41, 2.42, 2.7, 2.77, 2.9], "Si": [2.62, 2.73, 2.9, 3.01, 3.12, 3.15, 3.18, 3.23]}, "guest_Voronoi_volume_A3": 15.1, "largest_move_of_the_host_A": 0.74, "guest_Bader_charge_e": -1.06, "segregation_energy_eV": -0.32}}, {"form": "in place of Si, 3.0 Å from the plane", "such_places_per_nm2": 1.27, "r²SCAN": {"site_without_the_guest": {"neighbours": "5 Si at a mean 2.63 Å and 4 Ti at a mean 2.69 Å", "Voronoi_volume_A3": 15.5}, "guest_to_neighbours_A": {"Si": [2.44, 2.65, 2.66, 2.95, 2.98], "Ti": [2.65, 2.67, 2.71, 2.72]}, "guest_Voronoi_volume_A3": 16.6, "largest_move_of_the_host_A": 0.35, "guest_Bader_charge_e": -0.96, "segregation_energy_eV": -0.26}}, {"form": "in place of Si, 3.2 Å from the plane", "such_places_per_nm2": 1.27, "r²SCAN": {"site_without_the_guest": {"neighbours": "5 Ti at a mean 2.65 Å and 5 Si at a mean 2.73 Å", "Voronoi_volume_A3": 14.2}, "guest_to_neighbours_A": {"Ti": [2.41, 2.42, 2.72, 2.81, 2.84], "Si": [2.56, 2.71, 2.91, 2.92, 2.94, 3.14, 3.16]}, "guest_Voronoi_volume_A3": 14.7, "largest_move_of_the_host_A": 0.25, "guest_Bader_charge_e": -1.04, "segregation_energy_eV": -0.23}}, {"form": "in place of Si, 3.0 Å from the plane", "such_places_per_nm2": 1.27, "r²SCAN": {"site_without_the_guest": {"neighbours": "5 Si at a mean 2.62 Å and 4 Ti at a mean 2.69 Å", "Voronoi_volume_A3": 15.4}, "guest_to_neighbours_A": {"Si": [2.43, 2.66, 2.69, 2.93, 2.98], "Ti": [2.66, 2.67, 2.71, 2.73]}, "guest_Voronoi_volume_A3": 16.7, "largest_move_of_the_host_A": 0.4, "guest_Bader_charge_e": -0.96, "segregation_energy_eV": -0.23}}, {"form": "in place of Si, 2.9 Å from the plane", "such_places_per_nm2": 1.27, "r²SCAN": {"site_without_the_guest": {"neighbours": "6 Si at a mean 2.73 Å and 4 Ti at a mean 2.79 Å", "Voronoi_volume_A3": 16.1}, "guest_to_neighbours_A": {"Si": [2.59, 2.67, 2.69, 2.91, 2.92, 3.12], "Ti": [2.67, 2.7, 2.71, 3.01]}, "guest_Voronoi_volume_A3": 16.9, "largest_move_of_the_host_A": 0.16, "guest_Bader_charge_e": -0.74, "segregation_energy_eV": -0.13}}, {"form": "in place of Si, 2.8 Å from the plane", "such_places_per_nm2": 1.27, "r²SCAN": {"site_without_the_guest": {"neighbours": "6 Si at a mean 2.73 Å and 4 Ti at a mean 2.80 Å", "Voronoi_volume_A3": 16.3}, "guest_to_neighbours_A": {"Si": [2.56, 2.7, 2.72, 2.93, 2.93, 3.08], "Ti": [2.68, 2.7, 2.72, 3.01]}, "guest_Voronoi_volume_A3": 17.0, "largest_move_of_the_host_A": 0.15, "guest_Bader_charge_e": -0.75, "segregation_energy_eV": -0.12}}, {"form": "in place of Si, 3.1 Å from the plane (the tightest site)", "such_places_per_nm2": 1.27, "r²SCAN": {"site_without_the_guest": {"neighbours": "5 Si at a mean 2.70 Å and 6 Ti at a mean 2.65 Å", "Voronoi_volume_A3": 13.6}, "guest_to_neighbours_A": {"Ti": [2.52, 2.54, 2.68, 2.69, 2.71, 2.72], "Si": [2.56, 2.7, 2.73, 2.91, 2.96, 3.17]}, "guest_Voronoi_volume_A3": 14.0, "largest_move_of_the_host_A": 0.12, "guest_Bader_charge_e": -1.12, "segregation_energy_eV": -0.07}}, {"form": "in place of Si, 1.0 Å from the plane (the roomiest site)", "such_places_per_nm2": 1.27, "r²SCAN": {"site_without_the_guest": {"neighbours": "1 N at a mean 1.90 Å, 2 Si at a mean 2.52 Å and 4 Ti at a mean 2.83 Å", "Voronoi_volume_A3": 16.5}, "guest_to_neighbours_A": {"N": [2.15], "Si": [2.51, 2.64], "Ti": [2.57, 2.62, 2.84], "Al": [2.96, 3.1, 3.5]}, "guest_Voronoi_volume_A3": 17.7, "largest_move_of_the_host_A": 0.18, "guest_Bader_charge_e": -0.58, "segregation_energy_eV": 0.14}}], "lowest_form": {"segregation_energy_eV": {"r²SCAN": -0.32, "PBEsol": -0.17, "RPBE": -0.26}, "agreement": "The methods agree on the sign. In r²SCAN, PBEsol and RPBE the interface binds the guest. They span 0.15 eV, or 47% of the largest."}, "cohesion": {"method": "The cell is parted between its two materials by 13 Å of vacuum, with a dipole correction, and relaxed. The change in the work of separation is the guest's energy on the faces less that in its lowest form at the interface (Rice and Wang's measure), so a positive one strengthens it and a negative one embrittles it. This is ideal brittle parting, with no plasticity, and it matters only as far as the guest gathers there. r²SCAN relaxed 4 of the potential's forms on the faces. The two materials stay joined at the cell's second interface.", "lab_check": "This sort missed its lab check, of the sign of a guest's effect on adhesion. With the guest in the lowest form that counted on either face, r²SCAN (in some cases r²SCAN+rVV10) had the right sign in 12 of 13 cases where it lowers a measured adhesion, and in 6 of 11 where it raises one (3 of 11 before we found values on oxides' faces unsound, and stopped counting them). With the guest kept on the wire's face those were 9 of 13 and 9 of 11. Most of the measurements are loose, and a bare face can be far more reactive than a real one.", "doubts": ["Some of these results are doubtful; see the notes after them."], "with_the_guest_on_the_face_of_the_wire": {"form": "in place of Si, in the outermost plane of the face of TiSi2", "r²SCAN": {"site_without_the_guest": {"neighbours": "2 Si at a mean 2.46 Å and 3 Ti at a mean 2.64 Å"}, "guest_to_neighbours_A": {"Si": [2.41], "Ti": [2.62, 2.65, 2.72]}, "largest_move_of_the_host_A": 0.52, "guest_Bader_charge_e": -1.02, "change_in_work_function_eV": 0.01, "segregation_energy_eV": -1.35}, "change_in_work_of_separation_eV_per_guest": {"r²SCAN": -1.02, "PBEsol": -1.08, "RPBE": -1.09}, "at_this_coverage": {"r²SCAN": {"J_m2": -0.21, "percent_of_the_clean_work": -5.7}}, "agreement": "The methods agree on the sign. In r²SCAN, PBEsol and RPBE it lowers the work of this parting, which may not be the easiest. They span 0.07 eV, or 6% of the largest."}, "with_the_guest_on_the_face_of_the_other_material": "No form there counted, so there's no value, though that parting may be the easier one.", "notes_on_the_results": {"doubts": ["In r²SCAN, PBEsol and RPBE, on the faces, the cell without the guest is magnetic, and the guest can change its moments.", "The clean TiSi2 parts more easily within itself, so this isn't where the joint would break, and its own atoms may also gain by staying on the other face.", "So its faces are metastable, and the value of a guest that disturbs them is unsure by up to about 1.1 eV."]}}, "structure": {"about": "The lowest form at the interface, relaxed in r²SCAN, in Å, from the guest outwards. The interface is normal to z.", "cell": [[9.515, 0.0, 0.0], [4.715, 8.265, 0.0], [1.303, 1.547, 25.13]], "atoms": "As 0.00 0.00 0.00; Ti 1.10 -0.60 -2.06; Ti -1.06 0.03 2.17; Si -1.35 0.83 -2.09; Ti 2.20 1.54 0.21; Si -2.43 -1.24 0.08; Ti -0.19 -2.76 0.18; Ti -2.50 1.46 0.15; Si 1.69 0.17 2.36; Si -0.17 3.00 -0.05; Si 2.38 -1.80 0.91; Si -1.34 -2.00 -2.03; Si 1.05 2.19 -2.05; Si 0.48 -2.04 2.46; Ti 0.81 3.13 2.16; Si 1.14 -3.26 -2.01; Si 3.43 0.81 -1.95; Si -1.87 2.91 2.29; Ti -2.47 -2.60 2.19; Si -3.62 -0.22 2.19; Ti -3.72 -0.56 -1.98; Ti -1.40 3.54 -2.08; Si 1.09 0.82 -4.15; N -0.96 0.19 4.28; Ti -1.30 -0.59 -4.17; Si 3.40 -2.02 -2.00; Si 4.60 0.23 0.21; N 2.23 0.16 4.11; Si 1.03 -1.99 -4.19; Si -2.58 -4.04 0.10; Al 0.62 -0.71 4.74; Si -1.37 2.17 -4.20; N 0.68 -2.56 4.17; Al -0.88 2.00 4.69; N 0.71 2.90 4.25; Si 3.39 3.30 2.20; Ti 3.43 3.55 -1.99; Al -2.52 -0.78 4.66; Si -3.67 -3.33 -2.02; Ti -4.76 -2.52 0.15; Si 4.63 2.76 0.20; Ti 3.45 -0.58 -4.12; Si -1.27 -3.34 -4.16; Al 2.28 2.01 4.67; N -2.48 -2.61 4.25; Ti 1.04 3.57 -4.16; Si -3.67 0.81 -4.14; N -2.50 2.92 4.06; N -4.14 0.14 3.99; Si 3.40 2.16 -4.12; Si -3.72 -1.95 -4.14; Al -0.91 -3.53 4.69; Al 3.82 -0.77 4.61; Al 2.24 -3.53 4.68; N 3.86 2.93 4.00; Si -0.08 -1.27 -6.32; Si 5.74 2.14 -2.01; Ti -0.12 1.49 -6.27; Si 2.23 0.07 -6.24; N 0.67 -0.76 6.62; Si -2.54 0.12 -6.28; Si -5.55 -3.14 2.42; N -0.93 2.01 6.60; N -2.54 -0.77 6.58; Al -4.03 -3.55 4.73; Al -0.95 0.17 7.09; Ti 2.28 -2.64 -6.31; N 2.28 1.99 6.57; Ti -2.49 -2.62 -6.27; Si 2.27 2.91 -6.23; Al 5.42 1.98 4.55; Si -2.49 2.92 -6.31; Al 2.27 0.16 7.12; Si -0.14 -4.01 -6.31; N -5.68 -2.63 4.16; N -0.89 -3.54 6.58; N 3.83 -0.77 6.52; Al 0.67 -2.61 7.13; Al 0.67 2.91 7.14; N 2.25 -3.53 6.57; Ti 4.62 1.51 -6.27; Si 6.84 4.09 0.13; Ti 5.80 3.56 -4.15; Al -2.49 -2.61 7.13; Si -4.84 -1.24 -6.27; Si -6.03 -3.28 -4.16; Al -2.53 2.89 7.11; Al -4.10 0.16 7.10; Si -0.15 0.11 -8.39; N -4.08 -3.53 6.61; Al 3.84 2.90 7.15; N 5.41 1.98 6.48; Ti 2.25 1.50 -8.29; Si 2.30 -1.23 -8.44; Si -2.45 -1.23 -8.42; Si -0.13 2.90 -8.38; Si -4.90 -4.02 -6.28; Ti -0.10 -2.63 -8.54; Ti -2.52 1.50 -8.44; N -0.94 0.16 8.99; N 2.26 0.17 9.01; N 0.66 -2.62 9.01; Al -5.66 -2.61 7.11; N 0.67 2.90 9.07; Al 0.66 -0.76 9.50; Si 4.59 0.12 -8.39; Si -2.50 -4.03 -8.37; Si 2.21 -4.02 -8.49; N -2.49 -2.62 9.06; N -2.54 2.89 9.01; Al -0.94 1.98 9.57; N -4.10 0.16 9.00; Al -2.51 -0.77 9.55; Si 4.68 2.90 -8.42; Ti -4.87 -2.62 -8.43; Al 2.24 1.98 9.65; N 3.82 2.90 9.07; Al 3.84 -0.77 9.52; Al -0.90 -3.53 9.64; Al 2.26 -3.54 9.52; Ti 1.06 -0.49 -10.50; Si -1.16 0.92 -10.51; Si 1.12 2.19 -10.38; Si -1.49 -1.89 -10.62; N -5.66 -2.61 9.00; Al -4.08 -3.53 9.62; Si 3.34 0.90 -10.49; Ti -3.70 -0.52 -10.49; Al 5.41 1.98 9.61; N 0.65 -0.77 11.36; Si 1.04 -3.26 -10.91; Ti -1.32 -4.69 -10.49; Si -3.67 -3.43 -10.52; N -0.95 1.96 11.47; N -2.51 -0.76 11.46; N 2.23 1.95 11.61; Al -0.89 0.12 11.99; N 3.84 -0.78 11.38; Al 2.25 0.03 12.02; Si 5.74 2.12 -10.63; Al 0.77 -2.56 12.01; Si -6.00 -1.87 -10.63; Al 0.61 2.88 12.14; N 0.62 4.74 11.59; Al -2.49 -2.56 12.12; Al -2.51 2.92 12.04; Al -4.11 0.11 12.03; N 5.41 1.97 11.51; Ti -5.99 -4.70 -10.55; N 3.81 4.75 11.59; Al 3.85 2.89 12.18; Al -5.75 -2.57 12.03; N 6.97 4.72 11.38"}, "run_times": ["relaxations with the learned potential PET-MAD, which propose the guest's sites, 3 runs (96 to 153 atoms): 63 to 324 s each on 16 vCPUs (AMD EPYC, Intel Xeon).", "r²SCAN relaxation, 12 runs (96 to 153 atoms): 71 to 1,626 s each on 8 vCPUs (AMD EPYC, Intel Xeon).", "r²SCAN single point, with a search for lower electronic states, in the DFT code, 2 runs (96 atoms): 318 to 757 s each on 8 vCPUs (AMD EPYC, Intel Xeon).", "PBEsol stresses of the perfect crystal, for its lattice, in the DFT code (6 atoms): 76 s on 16 vCPUs (AMD EPYC).", "PBEsol single point, with a search for lower electronic states, in the DFT code, 2 runs (96 atoms): 182 to 379 s each on 8 vCPUs (AMD EPYC, AMD EPYC 9755).", "RPBE stresses of the perfect crystal, for its lattice, in the DFT code (6 atoms): 59 s on 16 vCPUs (AMD EPYC).", "RPBE single point, with a search for lower electronic states, in the DFT code, 2 runs (96 atoms): 148 to 336 s each on 8 vCPUs (AMD EPYC, AMD EPYC 9755).", "r²SCAN single point, with a search for lower electronic states, in the DFT code, 4 runs (153 atoms): 48 to 171 s each on one H100.", "r²SCAN single point, with a search for lower electronic states, in the DFT code, 8 runs (153 atoms): 412 to 1,754 s each on 16 vCPUs (AMD EPYC, Intel Xeon).", "PBEsol single point, with a search for lower electronic states, in the DFT code, 5 runs (153 atoms): 33 to 106 s each on one H100.", "RPBE single point, with a search for lower electronic states, in the DFT code, 5 runs (153 atoms): 25 to 89 s each on one H100.", "r²SCAN relaxation, 6 runs (153 atoms): 29 to 41 s each on one H100."]}